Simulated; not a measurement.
{"formula": "Hf3Nb2Ir3", "space_group": "P6_3/mcm", "property": "relaxed structure and formation energy", "method": {"name": "r²SCAN", "program": "our DFT code", "known_error": "On alloys and other crystals with few anions or none in our tests, it missed measured formation enthalpies by 0.05 eV per atom and volumes by 1.5% on average. Its competing phases and elements may have used any of our builds. Put on one zero, their energies agreed within 0.13 meV per atom in nine of ten, but about one magnetic run in fifty ended in another state."}, "notes": ["A learned potential took the relaxation's first steps, and DFT finished it. No distortion of lower symmetry was looked for, except any that an order of spins or orbitals brings, so the crystal may be unstable against one.", "The values with spin–orbit coupling rest on a further run, with no atom moved. All the others leave it out. In our tests on six compounds, our DFT code and VASP differed by 0.01 eV per atom on average in the coupling's effect on the formation energy.", "The hull is built from a list of measured and predicted phases of these elements, in the same method. Most of those were relaxed by a learned potential and then loosely by DFT, which in a few left the potential's cell as it was.", "In our tests the cohesive energies of 22 transition metals missed by 0.4 eV per atom on average, and a compound carries its elements' errors in proportion.", "The states at the Fermi level are averaged over about 0.1 eV.", "The formation energy is relative to hcp Hf, bcc Nb and fcc Ir.", "Our list of phases has no other structure of this formula, so none was compared."], "structure": {"cell": {"a": 7.984, "c": 5.234}, "sites": [["Hf", "6g", 0.2438, 0, 0.25], ["Nb", "4d", "1/3", "2/3", 0], ["Ir", "6g", 0.5972, 0, 0.25]], "relaxed_in": "r²SCAN", "before_relaxation": {"source": "a guess, made by putting other elements into another crystal's structure, and relaxing or resizing it with learned potentials", "space_group": "P6_3/mcm", "cell": {"a": 8.037, "c": 5.152}, "sites": [["Hf", "6g", 0.2458, 0, 0.25], ["Nb", "4d", "1/3", "2/3", 0], ["Ir", "6g", 0.5998, 0, 0.25]]}}, "values": {"formation_energy_eV_per_atom": -0.791, "energy_above_hull_meV_per_atom": 13, "cohesive_energy_eV_per_atom": 7.46, "band_gap_eV": 0.0, "states_at_fermi_level_per_eV_per_atom": 0.84, "unenhanced_sommerfeld_coefficient_mJ_per_K2_per_mol_of_atoms": 1.98, "density_g_per_cm3": 14.92, "volume_Å3_per_atom": 18.06, "magnetic_order": "none", "formation_energy_with_spin_orbit_eV_per_atom": -0.805, "band_gap_with_spin_orbit_eV": 0.0, "states_at_fermi_level_with_spin_orbit_per_eV_per_atom": 0.85, "dimensions_of_bonding": 3, "is_polar": false, "nearest_neighbours_Å": {"Nb–Nb": 2.62, "Nb–Ir": 2.76, "Hf–Ir": 2.81}, "neighbours": {"Hf": "5 Ir (2 at 2.81, 1 at 2.82 and 2 at 2.91 Å), 6 Hf (4 at 3.26 and 2 at 3.37 Å) and 4 Nb at 3.35 Å", "Nb": "2 Nb at 2.62 Å, 6 Ir at 2.76 Å and 6 Hf at 3.35 Å", "Ir": "4 Nb at 2.76 Å, 5 Hf (2 at 2.81, 1 at 2.82 and 2 at 2.91 Å) and 2 Ir at 3.04 Å"}, "lowest_mixture_of_other_formulas": [{"formula": "HfIr", "space_group": "Cmcm", "share_of_atoms": 0.417, "formation_energy_eV_per_atom": -1.053, "structure_is_by_analogy": true}, {"formula": "Nb3Ir", "space_group": "Pm-3n", "share_of_atoms": 0.333, "formation_energy_eV_per_atom": -0.487, "structure_is_from": "the Materials Project"}, {"formula": "Hf2Ir", "space_group": "Pnma", "share_of_atoms": 0.25, "formation_energy_eV_per_atom": -0.812, "structure_is_from": "OQMD"}], "energy_above_that_mixture_meV_per_atom": 13}, "notes_on_the_results": {"notes": ["The relaxed crystal is itself among the listed phases, one built by analogy with a form of Hf₃Nb₂Ga₃.", "No lower state came from starting with parallel or opposed spins."]}, "run_times": {"relaxation_and_ground_state": ["The learned potential PET-MAD, first guess at the structure, which DFT may not use (16 atoms): 17 s on 4 vCPUs (AMD EPYC).", "Our DFT code, r²SCAN single point, 11 runs (16 atoms): from 9 s (175 k-points, light settings) to 81 s (175 k-points, spin-polarised, light settings) on 4 vCPUs, summing to 5.1 min.", "Our DFT code, r²SCAN single point, 6 runs: from 8 s (16 atoms, 175 k-points, spin-polarised, light settings) to 26 s (32 atoms, 100 k-points, spin-polarised, light settings) on 16 vCPUs, summing to 99 s.", "Our DFT code, r²SCAN relaxation (16 atoms, 175 k-points, 6 steps): 7 s on 16 vCPUs (AMD EPYC).", "Our DFT code, r²SCAN single point with band energies (16 atoms, 200 k-points, bands at 104 k-points): 10 s on 16 vCPUs (AMD EPYC).", "Our DFT code, r²SCAN single point with density of states (16 atoms, 96 k-points, 768-point k-mesh for the density of states): 8 s on 16 vCPUs (AMD EPYC).", "Our DFT code, r²SCAN+SOC single point with density of states (16 atoms, 96 k-points, 768-point k-mesh for the density of states): 31 s on 16 vCPUs (AMD EPYC).", "Together these used 63 vCPU-minutes."]}}